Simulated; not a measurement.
{"formula": "CuInS2", "space_group": "I-42d", "property": "the optical frequencies, with the atoms that move in each", "method": {"name": "lattice dynamics at Γ, starting from the crystal as relaxed in HSE06", "program": "our DFT code", "run_in": "HSE06", "as_run": ["Our DFT code calculated the vibrations at Γ by perturbation theory in HSE06, for the relaxed crystal. The force constants come from a coarser k-mesh than usual, and are corrected by the change that r²SCAN shows between the two."], "in_general": "The harmonic frequencies at the zone centre of the primitive cell are calculated in the ground state's own method and magnetic order, for a metal or an insulator. They leave out the longitudinal shift, anharmonicity and the rest of the zone, so they can't show that a crystal is stable. Against 15 or more crystals' measurements, r²SCAN's and HSE06's highest frequency was typically 2 or 3% off, more if soft. Our DFT code gives the force constants, or VASP the forces on displaced atoms, from which our own scripts take them. The scripts impose the crystal's symmetry and the acoustic sum rule, and find the modes."}, "notes": ["Our DFT code calculated the vibrations at Γ by perturbation theory in HSE06, for the relaxed crystal. The force constants come from a coarser k-mesh than usual, and are corrected by the change that r²SCAN shows between the two."], "structure": {"cell": {"a": 5.55, "c": 11.199}, "sites": [["Cu", "4a", 0, 0, 0], ["In", "4b", 0, 0, 0.5], ["S", "8d", 0.229, 0.25, 0.125]], "relaxed_in": "HSE06", "starting_structure": "a measured one from the Crystallography Open Database"}, "values": {"lowest_optical_vibration_at_Γ_in_cm⁻¹": 72, "highest_vibration_at_Γ_without_the_longitudinal_shift_in_cm⁻¹": 327}, "notes_on_the_results": {"notes": ["Optical vibrations at Γ in cm⁻¹, each with the element that has the largest share of its kinetic energy: 72 (×2, 66% Cu), 81 (55% Cu), 90 (60% Cu), 90 (×2, 59% In), 134 (×2, 63% Cu), 156 (57% In), 225 (75% S), 233 (×2, 80% S), 264 (100% S), 289 (100% S), 290 (×2, 79% S), 320 (×2, 87% S), 321 (88% S), 323 (89% S), 327 (100% S). In a polar crystal these are the transverse frequencies.", "Each element's frequency in cm⁻¹, if one of its atoms moved in every primitive cell, all in step, with the other atoms held, as a root mean square over sites and directions: Cu 115, In 150 and S 271. The root mean square of all the frequencies at Γ, with the three acoustic ones as zero, is 214 cm⁻¹."]}, "run_times": {"this_calculation": ["Our DFT code, HSE06 DFPT Γ-point phonons with their ground state (8 atoms, 32 k-points): 4.5 min on 16 vCPUs (AMD EPYC).", "Our DFT code, r²SCAN DFPT Γ-point phonons with their ground state (8 atoms, 32 k-points): 3.2 min on 4 vCPUs (Intel Xeon).", "Our DFT code, r²SCAN DFPT Γ-point phonons with their ground state (8 atoms, 245 k-points): 3.8 min on 16 vCPUs (Intel Xeon).", "Together these used 2.5 vCPU-hours."]}}